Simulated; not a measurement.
{"formula": "FePtCu2", "space_group": "I-4m2", "property": "magnetic moments under pressure", "method": {"name": "r²SCAN, from cells of slightly less and more volume with the shape and atoms relaxed, at 0 K", "program": "dft", "known_error": "In our tests of r²SCAN on three strongly magnetic metals, the net moment's fall with pressure was within 12% of the measured one in two of them, but three times too small in YFe₂, and in 29 crystals whose d ln m/d ln V was 1 or more, another meta-GGA found no magnetic order in half, and typically differed by a factor of two in the rest."}, "notes": ["The values leave out spin–orbit coupling.", "The remaining notes are on the crystal's structure and ground state.", "r²SCAN puts the magnetic metals Cr, Fe and Co too low in energy beside many of their compounds, so one that has been made can seem unstable, most of all where that element is among its competing phases.", "r²SCAN can give a metal moments that are too large, or that the real one lacks, and can choose the wrong order."], "structure": {"cell": {"a": 3.761, "c": 7.233}, "sites": [["Fe", "2a", 0, 0, 0], ["Pt", "2c", 0, 0.5, 0.25], ["Cu", "2b", 0, 0, 0.5], ["Cu", "2d", 0, 0.5, 0.75]], "relaxed_in": "r²SCAN", "starting_structure": "a calculated one from the Alexandria database"}, "values": {"log_moment_slope_with_log_volume": 0.3, "hydrostatic_bulk_modulus_GPa": 188}, "ground_state": {"method": "r²SCAN", "program": "dft", "energy_above_hull_meV_per_atom": 49, "magnetic_order": "ferromagnetic"}, "notes_on_the_results": {"notes": ["With 2% less and more volume (steps of 0.02 in ln V), and the shape and atoms relaxed, in the same magnetic order, the pressure changes by +3.94 and −3.57 GPa, which is a bulk modulus of 188 GPa. Each 1% of volume changes a by 0.36% and c by 0.28%.", "The integral of the spin density's size, which is 1.02 μB per atom, changes by −0.61% when squeezed and by +0.60% when stretched, so d ln m/d ln V is 0.30. The net moment changes by −0.021 and +0.021 μB per formula unit."]}, "run_times": {"this_property": ["r²SCAN relaxation in a fixed cell, 5 runs (4 atoms, 4,500 k-points, spin-polarised, 1 step): 11 to 38 s each on 16 vCPUs, summing to 2.2 min."]}}